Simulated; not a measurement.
{"formula": "Cr5Ge3", "space_group": "I4/mcm", "property": "an error bar on a formation energy", "method": {"name": "BEEF-vdW's ensemble, starting from the crystal as relaxed in r²SCAN", "program": "VASP 6.6.1", "settings": {"compare": "elements"}, "run_in": "BEEF-vdW", "as_run": ["Energies in BEEF-vdW, by VASP. Each spread is one standard deviation over its ensemble of functionals, with the structures and densities held.", "The crystal was relaxed again in BEEF-vdW, from its ground state's magnetic order, and its volume fell by 9.3%."], "by_quantity": ["formation energy: BEEF-vdW, with its ensemble's spread"], "in_general": "The crystal, its elements and competing phases are relaxed in BEEF-vdW, which has an ensemble of variants (Wellendorff et al., 2012). All variants are GGAs with the same dispersion, so their spread misses shared errors. Of our 124 nonmagnetic compounds, 65% had a measured enthalpy within one spread. BEEF-vdW's formation enthalpies averaged 0.18 eV per atom too shallow for insulators, 0.12 for carbides, nitrides and borides, and about right for intermetallics. VASP gives the energies, their parts, forces and stresses, and ASE makes the ensemble's members from the parts. Our own scripts step the structures to their minima, take differences between phases, and work out the members' spread and shares."}, "notes": ["Energies in BEEF-vdW, by VASP. Each spread is one standard deviation over its ensemble of functionals, with the structures and densities held.", "It wasn't set against any competing phase.", "All the ensemble's functionals are GGAs, so its spread leaves out what a U or exact exchange would do to d or f electrons with moments. Our 124 test compounds had no moments."], "structure": {"cell": {"a": 9.737, "c": 4.964}, "sites": [["Cr", "4b", 0, 0.5, 0.25], ["Cr", "16k", 0.0761, 0.2319, 0], ["Ge", "4a", 0, 0, 0.25], ["Ge", "8h", 0.1668, 0.6668, 0]], "relaxed_in": "r²SCAN", "starting_structure": "a calculated one from the Materials Project"}, "values": {"formation_energy_in_BEEF-vdW_in_eV_per_atom": "0.042 (relaxed again to a volume 9% smaller than its ground state's)", "spread_of_the_formation_energy_over_BEEF-vdW's_ensemble_in_eV_per_atom": "0.124 (relaxed again to a volume 9% smaller than its ground state's)"}, "notes_on_the_results": {"notes": ["The crystal was relaxed again in BEEF-vdW, from its ground state's magnetic order, and its volume fell by 9.3%.", "Formation energy: 0.042 eV per atom, with a spread of 0.124, from antiferromagnetic bcc Cr (space group Im-3m) and Ge (space group Fd-3m).", "In BEEF-vdW the crystal relaxed again to a volume 9% smaller than its ground state's. So a difference from a value for the ground state's structure may be partly the structure's."], "on_the_method": {"uncertainty_of_the_calculation": {"formation energy": "0.12 eV per atom"}}}, "run_times": {"this_calculation": ["VASP, BEEF-vdW single point (16 atoms, 24 k-points, spin-polarised, light settings): 58 s on 32 vCPUs (Intel Xeon).", "The learned potential PET-OMat, finite-difference Hessian to precondition DFT's relaxation, 3 runs (16 atoms): 9 to 13 s each on 4 vCPUs, summing to 32 s.", "VASP, BEEF-vdW relaxation, 3 runs (16 atoms, spin-polarised): from 17 min (160 k-points, 3 steps) to 50 min (81 k-points, 7 steps) on 32 vCPUs (AMD EPYC), summing to 92 min.", "VASP, BEEF-vdW single point with its error ensemble (16 atoms, 320 k-points, spin-polarised): 6.3 min on 32 vCPUs (AMD EPYC).", "VASP, BEEF-vdW single point with its error ensemble, 2 runs (2 atoms): 20 s (13×13×13 k-mesh) and 37 s (4,394 k-points, spin-polarised) on 16 vCPUs (AMD EPYC).", "Together these used 53 vCPU-hours."]}}